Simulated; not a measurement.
{"title": "A matched pair for the selective deposition of HfO₂: HfCp(NMe₂)₃, with BuNH₂ as the inhibitor, on Ru(0001) and on HfO₂", "precursor": "HfCp(NMe₂)₃ [(cyclopentadienyl)tris(dimethylamido)hafnium]", "inhibitor": "BuNH₂ [butylamine]", "co-reactant": "H₂O [water]", "series": ["Selective deposition: HfCp(NMe₂)₃ [(cyclopentadienyl)tris(dimethylamido)hafnium], after each inhibitor, on two surfaces. The first is bare Ru(0001), and the second is amorphous HfO₂ with 6.7 OH per nm²"], "method": "Plane-wave PAW DFT, on periodic slabs. Learned potentials quenched any glass and proposed the poses and paths, and r²SCAN+rVV10 refined the lowest, so it gives the structures, bond lengths and charges. The other functionals' energies are single points on those structures, with hybrids only where the slab has a gap. A lower pose or path may exist, and only a few sorts of first reaction were searched. On a layer those were up to three sorts at what is left of the surface, and one attack on the inhibitor.", "known_errors": "Such calculations failed our test of whether they predict a measured selectivity. A kinetic rule, which we fixed beforehand, turned their energies into a call of growth on one surface, on the other, or with no selectivity. It was right for 22 of 50 published cases (44%), where always saying “no selectivity” is right for 25. Of the 25 selective cases it got 6 and had 3 backwards, and it called 9 of the other 25 selective. Where all the functionals agreed it was right for 19 of 38. On 24 further cases it got 11, as does that same guess. This tests the slabs, the energies and that rule together, and says nothing of any one energy's accuracy. The simpler comparisons of rates that are given here weren't tested themselves, and neither they nor the methods' agreement should be read as a forecast of whether or where a film grows. Each surface is one small, ideal patch, which is taken to stay as it is. A rate is that of the most reactive site that was found, however scarce, so a face with few such sites can seem as reactive as one with many. Steps, grain boundaries, dirt, later reactions, the precursor's decomposition in the gas and the growth of nuclei are left out, so a ratio of first steps' rates isn't a film's selectivity. This method's transition states missed our check against measurements: r²SCAN+rVV10 put 18 of 19, mostly of small molecules on silicon and metals, lower against the gas than experiments do, and was off by 0.38 eV on average (76% of their mean size, or 3.7 decades in a rate at 250 °C), and rev-vdW-DF2 by 0.30 eV (59%). A second check judged r²SCAN+rVV10's mean errors by pass marks that we fixed beforehand. Its measurements are mostly of small molecules, and its desorptions mostly of weakly bound ones, near 200 K. The 55 free-energy barriers to desorption from metals were 22% off, mostly too high, which passes, but is no better than guessing one value for all (rev-vdW-DF2 was 30% off, mostly too low, and misses). Without Au and Ag r²SCAN+rVV10's error is 32%, which would miss. The 31 on bare oxides and graphite were 18% off, which passes (rev-vdW-DF2 was 29% off, and misses). The 20 prefactors of desorption were 1.5 decades off, mostly too high, which only just passes, but is no better than guessing one value for all. The 16 free-energy barriers to a first reaction on metals were 26% off, mostly too low, which misses (rev-vdW-DF2 was 26% off, mostly too low, and misses). The 14 free-energy barriers to a layer's decomposition on metals were 51% off, mostly too high, which misses, and is no better than guessing one value for all (rev-vdW-DF2 was 50% off, and misses). The worst was four times too high, in a perfect layer that left its fragments no free site, and 3 more layers gave no value. The 10 chances that a precursor reacts at a collision were 4.2 decades off, too high in 8, which misses, and is no better than guessing one value for all (rev-vdW-DF2 was 4.0 decades off, too high in 8, and misses). About half of those references are our estimates from the dose that saturates a face, whereas the calculation is for its best site. The 12 chances that H₂ or CH₄ reacts at a collision with a metal were 1.6 decades off, too high in 12, which passes (rev-vdW-DF2 was 1.0 decades off, too high in 10, and passes). The 43 full layers' densities were 27% off, which misses. On metals the outcome was right for 42 of 43 molecules that react on heating, and 18 of 27 that leave whole, which misses. Another 5 of its slowest cases hadn't ended. No rate was checked for a precursor of Mo, Ru or Hf, on a native oxide, or for any precursor on a layer.", "definitions": "Energies are electronic ones, in eV, with no zero-point term. A binding energy, a top and a reaction energy count from the surface and the molecule apart, and are negative where they lie lower. A reaction's top is its highest saddle, or what stands in for one, and its products may lie higher still. Its barrier is that top above the whole molecule's bound state, as it's given. No barrier was searched between that state and the gas or a path's start, so the desorption barrier is taken as the binding's size. A reaction's values are those of the site where its path was followed, and its product may lie lower at another. A table of the fastest reaction's rates takes each method's own fastest at each temperature. But on a layer each reaction's way in from the gas was followed too, and gives the top where it's the harder step. A layer's loss counts from the intact layer, with any co-reactant apart. It's that of one of the better-held molecules, so a weaker one may go sooner, and the last ones later. A method that has no value for it is given r²SCAN+rVV10's in the fates. Those and the uptakes are a freshly dosed layer's, before any co-reactant. A star marks what is bound to the surface, and ·H a molecule or ligand that has taken up a hydrogen.", "rates": {"about": "Rates are by transition-state theory, from each named method's energies on r²SCAN+rVV10's structures, with a value for each temperature. The spread is the range of the methods' logarithms. rev-vdW-DF2 and optB88-vdW are close kin, so their agreement shows little. Gases are ideal, with their translation, rigid rotation, symmetry number and spin. Calculated vibrations are r²SCAN+rVV10's harmonic ones, of the whole molecule and of the surface's light atoms that it engages. A small imaginary one counts as real, and any under 50 cm⁻¹ is raised to that. Estimated vibrations come from a rule of ours, which turns a gas's rigid motions into soft vibrations and is fitted to calculated ones, so their prefactors are only typical ones. On 919 calculated states, most of them outside that fit, it misses the free energy's thermal part by 12% on average (about 13-fold in a rate at 280 °C), and by far more with bulky ligands, so it's shifted to match a like calculated state where there is one. For a bulky precursor that is bonded or reacting on an insulator's layer, that shift instead comes from fits of ours to how tightly its structure is held, made on about 4,000 calculated states. With each face left out in turn, they miss those states' thermal part by 5% on average (about threefold in a rate at 250 °C). They're less sure in the most crowded states, and at a top that is no saddle. On a conductor's layer the same fits are used, and are less sure, since they were made on insulators. They're corrected there by half of their mean miss on the clean face, for that precursor or else for others. Every site is taken to cover 0.2 nm², to match the calculated one, to ignore its neighbours and to trap each molecule that strikes it while it's empty. Desorption follows from that by detailed balance. “At once” marks a constant over kT/h, about 10¹³ s⁻¹, where this theory fails and no spread is given. A reaction's rate is how fast an unreacted site is converted for good, if that were its only reaction. A product can fall back until its by-product leaves, or until a further step uses it up, which is assumed to take a second. Only the time that a site spends unreacted is counted, so a rate can exceed that step's. A layer's group that leaves as a molecule counts as lost only once it's in the gas. An H atom that splits off an arriving molecule on a metal is assumed not to return. The rate includes the wait for a molecule, so it can't exceed the collisions, and methods that all reach that limit may still differ on the barrier. Tunnelling, other conformers and a weakly bound molecule's free gliding are left out, so the spread isn't the whole error. These are single steps on an ideal face, and not rates of growth.", "celsius": [150, 250, 350], "pressures_Pa": {"precursor": 10, "inhibitor": 100, "co-reactant": 100}}, "surfaces": {"Ru(0001)": {"is": "bare Ru(0001)", "work_function_eV": {"r²SCAN+rVV10": 5.15}}, "HfO₂": {"is": "amorphous HfO₂ with 6.7 OH per nm²", "note": "This is one patch of 1.2 nm² of one glass, whose sites differ from each other and from other patches'.", "slab's_band_edges_from_the_vacuum_eV": {"r²SCAN+rVV10": {"highest_filled": -5.69, "lowest_empty": -1.4}, "HSE06-D3(BJ)": {"highest_filled": -6.39, "lowest_empty": -1.07}}}}, "precursor_on_the_clean_surfaces": {"HfO₂": {"doubts": ["Some of these results are doubtful; see the notes after them."], "whole_molecule": {"held_by": "1 bond between its Hf and the face's O, 1 bond between its N and the face's Hf and 1 hydrogen bond between its N and the face's H", "shortest_distances_Å": {"its Hf to the face's O": 2.12, "its N to the face's Hf": 2.43, "its N to the face's H": 1.7}, "its_most_stretched_bond": "Hf–N, by 14%", "bader_charge_of_the_bound_molecule_e": 0.07, "binding_energy_eV": {"r²SCAN+rVV10": -1.75, "rev-vdW-DF2": -1.42, "optB88-vdW": -1.76, "HSE06-D3(BJ)": -1.78, "ωB97M-V": -1.88, "spread": "0.46 eV (26%)"}, "vibrations": "calculated"}, "fastest_reaction_by_r²SCAN+rVV10_at_250_C": {"equation": "O–H* + HfCp(NMe₂)₃ → O–Hf(C₅H₅)(NMe₂)₂* + HNMe₂", "doubts": ["Some of these results are doubtful; see the notes after them."], "sort": "exchange of its NMe₂ with the face's O–H", "lengths_at_its_top_Å": {"O–H, parting": 1.12, "H–N, forming": 1.45, "Hf–O, forming": 2.11}, "reaction_energy_with_the_by_product_in_the_gas_eV": {"r²SCAN+rVV10": -1.68, "rev-vdW-DF2": -1.4, "optB88-vdW": -1.63, "HSE06-D3(BJ)": -1.87, "ωB97M-V": -1.83, "spread": "0.47 eV (28%)"}, "the_same_with_the_product_settled_to_a_lower_form_which_the_rates_do_not_use_eV": {"r²SCAN+rVV10": -1.89, "rev-vdW-DF2": -1.62, "optB88-vdW": -1.85, "HSE06-D3(BJ)": -2.09, "ωB97M-V": -2.02, "spread": "0.47 eV (25%)"}, "desorption_barrier_of_the_by_product_eV": {"r²SCAN+rVV10": 0.79, "rev-vdW-DF2": 0.63, "optB88-vdW": 0.79, "HSE06-D3(BJ)": 0.6, "ωB97M-V": 0.87, "spread": "0.27 eV (34%)"}, "vibrations": "calculated", "log10_prefactor_per_second_at_250_C": 12.5, "notes_on_the_results": {"doubts": ["Another proposed path, which might be lower, came to nothing in DFT."]}}, "other_reactions": [{"equation": "HfCp(NMe₂)₃ → Hf(C₅H₅)(NMe₂)₂* + NMe₂*", "doubts": ["Some of these results are doubtful; see the notes after them."], "notes_on_the_results": {"doubts": ["No barrier was found.", "At 250 °C its product mostly falls back.", "Its path starts from a shallow minimum 1.08 eV above the bound molecule in r²SCAN+rVV10, so a molecule that has settled needs at least that much.", "On its path the molecule comes near its periodic image, so the values include that contact.", "Its reaction energy is that of a lower form of the product, to which no way was calculated."]}}, {"equation": "O–H* + HfCp(NMe₂)₃ → O–Hf(NMe₂)₃* + CpH", "doubts": ["Some of these results are doubtful; see the notes after them."], "r²SCAN+rVV10": {"reaction_energy_with_the_by_product_in_the_gas_eV": -0.36, "the_same_with_the_product_settled_to_a_lower_form_which_the_rates_do_not_use_eV": -1.19}, "notes_on_the_results": {"doubts": ["On its path the molecule comes near its periodic image, so the values include that contact."]}}], "notes_on_the_results": {"doubts": ["The face has rearranged under the bound molecule, in that 1 of its Hf–O bonds parted. The binding includes that, and no barrier to it was searched for."]}}}, "inhibitor_on_the_clean_surfaces": {"Ru(0001)": {"whole_molecule": {"held_by": "1 bond between its N and the face's Ru", "shortest_distances_Å": {"its N to the face's Ru": 2.21}, "bader_charge_of_the_bound_molecule_e": 0.09, "binding_energy_eV": {"r²SCAN+rVV10": -1.85, "rev-vdW-DF2": -1.6, "optB88-vdW": -1.65, "spread": "0.25 eV (14%)"}, "vibrations": "calculated", "desorption": {"log10_prefactor_per_second_at_250_C": 18.1, "log10_rate_constant_per_second": {"r²SCAN+rVV10": [-3.1, 1.0, 3.7], "rev-vdW-DF2": [-0.2, 3.3, 5.7], "optB88-vdW": [-0.7, 2.9, 5.3], "spread": [2.9, 2.3, 2.0]}}}, "fastest_reaction_by_r²SCAN+rVV10_at_250_C": {"equation": "BuNH₂ → C₄H₁₀N* + H*, by C–H scission", "doubts": ["Some of these results are doubtful; see the notes after them."], "sort": "scission of one of its C–H bonds", "lengths_at_its_top_Å": {"C–H, parting": 1.55}, "bader_charge_of_the_gas's_atoms_at_its_end_e": -0.46, "reaction_energy_eV": {"r²SCAN+rVV10": -2.12, "rev-vdW-DF2": -1.77, "optB88-vdW": -1.63, "spread": "0.49 eV (23%)"}, "vibrations": "calculated", "log10_prefactor_per_second_at_250_C": 12.8, "notes_on_the_results": {"doubts": ["By r²SCAN+rVV10 at 250 °C its H could return within a second, so its rate holds only if that H is carried off."]}}, "other_reactions": [{"equation": "BuNH₂ → C₄H₁₀N* + H*, by N–H scission", "r²SCAN+rVV10": {"reaction_energy_eV": -2.02}}]}, "HfO₂": {"whole_molecule": {"held_by": "1 bond between its N and the face's Hf", "shortest_distances_Å": {"its N to the face's Hf": 2.44}, "bader_charge_of_the_bound_molecule_e": 0.06, "binding_energy_eV": {"r²SCAN+rVV10": -1.5, "optB88-vdW": -1.52, "HSE06-D3(BJ)": -1.57, "ωB97M-V": -1.57}, "vibrations": "calculated", "desorption": {"log10_prefactor_per_second_at_250_C": 18.2, "log10_rate_constant_per_second": {"r²SCAN+rVV10": [1.8, 5.0, 7.1], "rev-vdW-DF2": [4.2, 6.9, 8.7], "optB88-vdW": [1.7, 4.8, 7.0], "HSE06-D3(BJ)": [1.0, 4.3, 6.5], "ωB97M-V": [1.0, 4.3, 6.5], "spread": [3.2, 2.6, 2.2]}}}, "fastest_reaction_by_r²SCAN+rVV10_at_250_C": {"equation": "OH* + BuNH₂ → C₄H₁₀N* + H₂O", "sort": "condensation of its N–H with the face's O–H group", "lengths_at_its_top_Å": {"N–H, parting": 1.61, "H–O, forming": 1.03, "Hf–N, forming": 2.12}, "desorption_barrier_of_the_by_product_eV": {"r²SCAN+rVV10": 0.91, "rev-vdW-DF2": 0.83, "optB88-vdW": 0.86, "HSE06-D3(BJ)": 0.86, "ωB97M-V": 0.76, "spread": "0.15 eV (16%)"}, "vibrations": "calculated", "log10_prefactor_per_second_at_250_C": 12.8}, "other_reactions": [{"equation": "BuNH₂ → C₄H₁₀N* + H*, by N–H scission", "doubts": ["Some of these results are doubtful; see the notes after them."], "r²SCAN+rVV10": {"reaction_energy_eV": -0.37}, "notes_on_the_results": {"doubts": ["At 250 °C its product mostly falls back.", "Another proposed path, which might be lower, came to nothing in DFT."]}}]}}, "inhibitor_layers": {"Ru(0001)": {"form": "a layer of C₄H₁₀N from BuNH₂, held by C–Ru and N–Ru bonds (BuNH₂ → C₄H₁₀N* + ½ H₂)", "molecules_in_the_cell": 4, "molecules_per_nm2": 2.5, "height_Å": 4.2, "bonds_to_the_face": {"C–Ru": {"for_each_molecule": 1.0, "mean_Å": 2.17}, "N–Ru": {"for_each_molecule": 1.0, "mean_Å": 2.19}}, "share_of_the_face_hidden_from_above": 0.8, "widest_opening_from_above_Å": 2.3, "widest_opening_with_one_missing_Å": 4.7, "energy_of_adding_the_first_eV": {"r²SCAN+rVV10": -1.46, "rev-vdW-DF2": -1.25, "optB88-vdW": -1.18, "spread": "0.28 eV (19%)"}, "loss_by_heat": {"equation": "C₄H₁₀N* → C₄H₉N + H*", "doubts": ["Some of these results are doubtful; see the notes after them."], "note": "In r²SCAN+rVV10 its top is crossed far faster than this, and the rate is set by the escape of what leaves.", "reaction_energy_with_the_by_product_adsorbed_eV": {"r²SCAN+rVV10": -0.05, "rev-vdW-DF2": -0.06, "optB88-vdW": 0.08, "spread": "0.14 eV"}, "reaction_energy_with_the_by_product_in_the_gas_eV": {"r²SCAN+rVV10": 1.7, "rev-vdW-DF2": 1.5, "optB88-vdW": 1.64, "spread": "0.20 eV (12%)"}, "vibrations": "calculated", "log10_rate_per_molecule_per_second": {"r²SCAN+rVV10": [-1.1, 2.8, 5.4], "rev-vdW-DF2": [1.2, 4.7, 7.0], "optB88-vdW": [1.1, 4.6, 6.8], "spread": [2.3, 1.9, 1.6]}, "notes_on_the_results": {"doubts": ["The layer is crowded, in that its weakest molecule gains 0.6 eV less than a lone one in r²SCAN+rVV10. Any one molecule's loss can relieve that, so a fast loss may only thin the layer.", "Its molecules also rest on the face by a fully bonded N, O or S. Scissions at that atom weren't searched, so the layer may go far sooner than this."]}}, "loss_by_H₂O": {"equation": "C₄H₁₀N* + H₂O → BuNH₂ + OH*", "doubts": ["Some of these results are doubtful; see the notes after them."], "reaction_energy_with_the_by_product_in_the_gas_eV": {"r²SCAN+rVV10": 0.35, "rev-vdW-DF2": 0.3, "optB88-vdW": 0.32, "spread": "0.05 eV (14%)"}, "vibrations": "calculated", "log10_rate_per_molecule_per_second": {"r²SCAN+rVV10": [0.4, 0.7, 0.9], "rev-vdW-DF2": [-1.0, -0.5, -0.1], "optB88-vdW": [-1.1, -0.5, -0.2], "spread": [1.5, 1.2, 1.1]}, "notes_on_the_results": {"doubts": ["A stretch of its way has no located saddle, and a higher one may lie there.", "The layer is crowded, in that its weakest molecule gains 0.6 eV less than a lone one in r²SCAN+rVV10. Any one molecule's loss can relieve that, so a fast loss may only thin the layer."]}}}, "HfO₂": {"form": "a layer of C₄H₁₀N from BuNH₂, held by N–Hf bonds, in place of some of the face's OH (BuNH₂ + OH* → C₄H₁₀N* + H₂O)", "molecules_in_the_cell": 5, "molecules_per_nm2": 4.2, "height_Å": 4.2, "bonds_to_the_face": {"N–Hf": {"for_each_molecule": 1.6, "mean_Å": 2.25}}, "share_of_the_face_hidden_from_above": 0.94, "widest_opening_from_above_Å": 1.4, "widest_opening_with_one_missing_Å": 3.1, "face's_protons_left_in_the_cell": {"O–H": 3}, "energy_of_adding_the_first_eV": {"r²SCAN+rVV10": 0.34, "rev-vdW-DF2": 0.33, "optB88-vdW": 0.24, "HSE06-D3(BJ)": 0.18, "ωB97M-V": 0.29, "spread": "0.16 eV (47%)"}, "loss_by_heat": {"equation": "C₄H₁₀N* + H* → BuNH₂", "reaction_energy_with_the_by_product_in_the_gas_eV": {"r²SCAN+rVV10": 1.07, "rev-vdW-DF2": 0.91, "optB88-vdW": 1.15, "HSE06-D3(BJ)": 1.03, "ωB97M-V": 1.19, "spread": "0.28 eV (26%)"}, "vibrations": "calculated", "log10_rate_per_molecule_per_second": {"r²SCAN+rVV10": [5.1, 6.6, 7.5], "rev-vdW-DF2": [5.8, 7.1, 7.9], "optB88-vdW": [4.7, 6.6, 7.6], "HSE06-D3(BJ)": [5.2, 6.7, 7.6], "ωB97M-V": [3.8, 6.7]}}, "loss_by_H₂O": {"equation": "C₄H₁₀N* + H₂O → BuNH₂ + OH*", "doubts": ["Where a top has no imaginary vibration, its softest one is taken as the reaction's.", "Some of these results are doubtful; see the notes after them."], "reaction_energy_with_the_by_product_in_the_gas_eV": {"r²SCAN+rVV10": -0.13, "rev-vdW-DF2": -0.15, "optB88-vdW": 0.03, "HSE06-D3(BJ)": -0.02, "ωB97M-V": 0.0, "spread": "0.18 eV (138%)"}, "vibrations": "calculated", "log10_rate_per_molecule_per_second": {"r²SCAN+rVV10": [-0.3, 0.0, 0.3], "rev-vdW-DF2": [-1.2, -0.7, -0.3], "optB88-vdW": [-1.0, -0.6, -0.2], "HSE06-D3(BJ)": [-1.7, -1.1, -0.7], "ωB97M-V": [-2.2, -1.5, -1.0], "spread": [1.9, 1.5]}, "notes_on_the_results": {"doubts": ["Another proposed path, which might be lower, came to nothing in DFT.", "A stretch of its way has no located saddle, and a higher one may lie there.", "Its top has no imaginary vibration among the atoms that were moved, so it's very flat, or needs more of the face to move."]}}, "notes_on_the_results": {"doubts": ["At 200 °C, with the inhibitor at 100 Pa and what it gives off at 0.1 Pa, this layer's free energy is about 1.1 eV a cell above that of the clean face, by r²SCAN+rVV10 and a lone molecule's thermal terms. So it would fill only with more of the inhibitor, or less of that gas."]}}}, "precursor_on_a_full_layer": {"Ru(0001)": {"note": "These take the layer as given, though r²SCAN+rVV10 doesn't show it to stay at 250 or 350 °C.", "cell": "1.57 nm², with 160 atoms in the slab and its layer, 2×2 k-points and a cutoff of 510 eV", "whole_molecule": {"held_by": "no bond or hydrogen bond, going by distances", "shortest_distances_Å": {"its H to an inhibitor's H": 1.99}, "height_of_its_Hf_above_the_undisturbed_layer's_highest_heavy_atom_Å": 2.1, "bader_charge_of_the_bound_molecule_e": -0.01, "binding_energy_eV": {"r²SCAN+rVV10": -0.88, "rev-vdW-DF2": -0.73, "optB88-vdW": -1.09, "spread": "0.36 eV (41%)"}, "vibrations": "estimated", "desorption": {"log10_prefactor_per_second_at_250_C": 19.1, "log10_rate_constant_per_second": {"r²SCAN+rVV10": [9.9, 11.7, 12.9], "rev-vdW-DF2": [11.7, "at once", "at once"], "optB88-vdW": [7.4, 9.7, 11.2], "spread": [4.3, null, null]}}}, "fastest_reaction_by_r²SCAN+rVV10_at_250_C": {"equation": "HfCp(NMe₂)₃ → C₁₁H₂₂HfN₃* + H*, by C–H scission", "doubts": ["Some of these results are doubtful; see the notes after them."], "sort": "scission of one of its C–H bonds", "lengths_at_its_top_Å": {"C–H, parting": 1.64}, "reaction_energy_eV": {"r²SCAN+rVV10": -1.09, "rev-vdW-DF2": -0.68, "optB88-vdW": -0.8, "spread": "0.41 eV (38%)"}, "vibrations": "estimated", "log10_prefactor_per_second_at_250_C": 11.2, "notes_on_the_results": {"doubts": ["The search moved inhibitors by up to 2.5 Å across the face, and the energies include that. No barrier to those moves was calculated, so the layer may block more than this shows."]}}, "other_reactions": [{"equation": "HfCp(NMe₂)₃ → Hf(C₅H₅)(NMe₂)₂* + NMe₂*", "doubts": ["Some of these results are doubtful; see the notes after them."], "r²SCAN+rVV10": {"reaction_energy_eV": 0.03}, "notes_on_the_results": {"doubts": ["Its saddle wasn't followed down to the reactants and the products.", "The search moved inhibitors by up to 1.7 Å across the face, and the energies include that. No barrier to those moves was calculated, so the layer may block more than this shows."]}}, {"equation": "[C₄H₉N]H* + HfCp(NMe₂)₃ → [C₄H₉N]Hf(C₅H₅)(NMe₂)₂* + HNMe₂, where the inhibitor's group is in square brackets", "doubts": ["Some of these results are doubtful; see the notes after them."], "r²SCAN+rVV10": {"reaction_energy_with_the_by_product_in_the_gas_eV": 0.35}, "notes_on_the_results": {"doubts": ["Its saddle wasn't followed down to the reactants and the products."]}}]}, "HfO₂": {"note": "These take the layer as given, though r²SCAN+rVV10 doesn't show it to stay at 150 or 250 or 350 °C.", "not_searched": ["The clean face's reaction O–H* + HfCp(NMe₂)₃ → O–Hf(NMe₂)₃* + CpH wasn't searched here.", "The clean face's reaction HfCp(NMe₂)₃ → Hf(C₅H₅)(NMe₂)₂* + NMe₂* wasn't searched here."], "whole_molecule": {"held_by": "no bond or hydrogen bond, going by distances", "shortest_distances_Å": {"its Hf to an inhibitor's H": 3.31}, "height_of_its_Hf_above_the_undisturbed_layer's_highest_heavy_atom_Å": 1.7, "bader_charge_of_the_bound_molecule_e": 0.01, "binding_energy_eV": {"r²SCAN+rVV10": -0.84, "rev-vdW-DF2": -0.75, "optB88-vdW": -1.12, "HSE06-D3(BJ)": -0.84, "ωB97M-V": -1.0, "spread": "0.37 eV (44%)"}, "vibrations": "estimated", "desorption": {"log10_prefactor_per_second_at_250_C": 19.1, "log10_rate_constant_per_second": {"r²SCAN+rVV10": [10.4, 12.1, "at once"], "rev-vdW-DF2": [11.5, 12.9, "at once"], "optB88-vdW": [7.1, 9.4, 10.9], "HSE06-D3(BJ)": [10.4, 12.1, "at once"], "ωB97M-V": [8.6, 10.6, 11.9], "spread": [4.4, 3.5, null]}}}, "fastest_reaction_by_r²SCAN+rVV10_at_250_C": {"equation": "[C₄H₉N]H* + HfCp(NMe₂)₃ → [C₄H₉N]Hf(C₅H₅)(NMe₂)₂* + HNMe₂, where the inhibitor's group is in square brackets", "doubts": ["Its way in between the inhibitors wasn't followed all the way from the gas, and may have a higher point."], "sort": "an attack at the inhibitor's own N–H", "lengths_at_its_top_Å": {"N–H, parting": 1.39, "Hf–N, forming": 2.55}, "reaction_energy_with_the_by_product_in_the_gas_eV": {"r²SCAN+rVV10": 1.0, "rev-vdW-DF2": 1.21, "optB88-vdW": 0.81, "HSE06-D3(BJ)": 1.01, "ωB97M-V": 0.7, "spread": "0.51 eV (51%)"}, "desorption_barrier_of_the_by_product_eV": "The products lie under 0.1 eV higher apart than where the path ended, which may be a strained state.", "vibrations": "estimated", "log10_prefactor_per_second_at_250_C": 9.0}}}, "precursor_on_a_layer_with_one_molecule_missing": {"Ru(0001)": {"note": "These take the layer as given, though r²SCAN+rVV10 doesn't show it to stay at 250 or 350 °C.", "cell": "1.57 nm², with 145 atoms in the slab and its layer, 2×2 k-points and a cutoff of 510 eV", "not_searched": ["No further reaction was searched, since in the learned potential the precursor reacts freely with the face itself."], "whole_molecule": {"held_by": "bonding of its C to the face's Ru", "shortest_distances_Å": {"its C to the face's Ru": 2.15}, "height_of_its_Hf_above_the_undisturbed_layer's_highest_heavy_atom_Å": -0.1, "bader_charge_of_the_bound_molecule_e": -0.41, "binding_energy_eV": {"r²SCAN+rVV10": -1.98, "rev-vdW-DF2": -1.7, "optB88-vdW": -1.82, "spread": "0.28 eV (14%)"}, "vibrations": "estimated", "desorption": {"log10_prefactor_per_second_at_250_C": 20.5, "log10_rate_constant_per_second": {"r²SCAN+rVV10": [-3.5, 1.1, 4.2], "rev-vdW-DF2": [-0.1, 3.9, 6.5], "optB88-vdW": [-1.6, 2.7, 5.5], "spread": [3.4, 2.8, 2.3]}}}, "fastest_reaction_by_r²SCAN+rVV10_at_250_C": {"equation": "HfCp(NMe₂)₃ → C₁₁H₂₂HfN₃* + H*, by C–H scission", "doubts": ["Some of these results are doubtful; see the notes after them."], "sort": "scission of one of its C–H bonds", "lengths_at_its_top_Å": {"C–H, parting": 1.47}, "reaction_energy_eV": {"r²SCAN+rVV10": -2.0, "rev-vdW-DF2": -1.59, "optB88-vdW": -1.78, "spread": "0.41 eV (20%)"}, "vibrations": "estimated", "log10_prefactor_per_second_at_250_C": 13.6, "notes_on_the_results": {"doubts": ["By r²SCAN+rVV10 at 250 °C its H could return within a second, so its rate holds only if that H is carried off.", "Its saddle wasn't followed down to the reactants and the products."]}}}, "HfO₂": {"note": "These take the layer as given, though r²SCAN+rVV10 doesn't show it to stay at 150 or 250 or 350 °C.", "not_searched": ["The clean face's reaction O–H* + HfCp(NMe₂)₃ → O–Hf(NMe₂)₃* + CpH wasn't searched here.", "The clean face's reaction HfCp(NMe₂)₃ → Hf(C₅H₅)(NMe₂)₂* + NMe₂* wasn't searched here."], "whole_molecule": {"held_by": "no bond or hydrogen bond, going by distances", "shortest_distances_Å": {"its H to an inhibitor's H": 2.19}, "height_of_its_Hf_above_the_undisturbed_layer's_highest_heavy_atom_Å": 1.8, "bader_charge_of_the_bound_molecule_e": 0.01, "binding_energy_eV": {"r²SCAN+rVV10": -0.81, "rev-vdW-DF2": -0.72, "optB88-vdW": -1.08, "HSE06-D3(BJ)": -0.85, "ωB97M-V": -0.94, "spread": "0.36 eV (44%)"}, "vibrations": "estimated", "desorption": {"log10_prefactor_per_second_at_250_C": 19.1, "log10_rate_constant_per_second": {"r²SCAN+rVV10": [10.7, 12.4, "at once"], "rev-vdW-DF2": [11.8, "at once", "at once"], "optB88-vdW": [7.6, 9.8, 11.3], "HSE06-D3(BJ)": [10.3, 12.0, 13.1], "ωB97M-V": [9.3, 11.2, 12.4], "spread": [4.2, null, null]}}}}}, "comparison": {"about": "These are calculated steps on ideal slabs, and no forecast of whether or where a film grows, even where the methods agree. A rule that we built on such steps called 22 of 50 published cases of selective deposition rightly (44%), where always saying “no selectivity” gets 25. What follows comes from the same states as the rates above. The precursor's uptake is how often an empty site gains it for at least a second. Where the bound molecule stays that long, every collision is assumed to count, less any that a calculated saddle before that state turns back. Otherwise it's the collisions times the chance of its likeliest reaction that leaves its central atom there. It has a range where a product can fall back or carry that atom off, or where the whole molecule, if it ignored its neighbours, would fill most sites but leaves within a second, as the further step that uses that state up takes a second or no time. Where r²SCAN+rVV10 has a by-product leave within that second, its calculated exit is the further step, and gives no range. By our own criterion the inhibitor stays where a lone molecule takes the layer's form within 100 s at 100 Pa, and then can't return to the gas within a second. A form that loses an H to a metal, or an acidic one to a bare metallic nitride's N or a metal's adsorbed O (whose hop to the metal is assumed), stays instead unless it's over 0.2 eV uphill in free energy, with that H adsorbed or gone as H₂ at 0.1 Pa, and always where we lack the H's energy. The layer is then taken to be complete, unless heat removes one of its molecules, or takes one over the top of a scission on a metal (other than a β hydrogen's), within a second, which may only thin it, and the precursor then has no rate. Nor has it where a form that wouldn't last crosses such a top, or loses one of two fragments other than H, sooner than it returns to the gas. Otherwise, where no form stays the surface is taken to be clean, though a few molecules may still break there, and where only another form does, whose layer wasn't calculated, the precursor has no rate. A layer is full by our own cut-off on what a further molecule gains, and a missing molecule's site is as it was before the inhibitor came. Further bonds, cross-links and reactions of a molecule's leftover ligands are left out, and only a few sorts of loss were searched. A form that has given off a by-product is assumed not to return, though on a hydroxylated oxide it might, by taking a neighbouring OH's proton.", "the_inhibitor's_fate": {"Ru(0001)": {"note": "These leave out a possible way of decomposing, which wasn't searched.", "r²SCAN+rVV10": ["stays but loses a further H", "thins or decomposes", "thins or decomposes"], "rev-vdW-DF2": ["thins or decomposes", "thins or decomposes", "thins or decomposes"], "optB88-vdW": ["thins or decomposes", "thins or decomposes", "thins or decomposes"]}, "HfO₂": {"r²SCAN+rVV10": ["reacts too slowly to stay", "thins or decomposes", "thins or decomposes"], "rev-vdW-DF2": ["has no known fate (its layer's energies and a lone molecule's disagree)", "thins or decomposes", "thins or decomposes"], "optB88-vdW": ["reacts too slowly to stay", "thins or decomposes", "thins or decomposes"], "HSE06-D3(BJ)": ["reacts too slowly to stay", "thins or decomposes", "thins or decomposes"], "ωB97M-V": ["reacts too slowly to stay", "thins or decomposes", "thins or decomposes"]}}, "log10_of_the_precursor's_uptake_on_Ru(0001)_over_that_on_HfO₂": {"without the inhibitor": {"r²SCAN+rVV10": [0.0, 0.0, 0.0], "rev-vdW-DF2": [0.0, 0.0, 0.3], "optB88-vdW": [0.0, 0.0, 0.0], "spread": [0.0, 0.0, 0.3]}}, "at_250_C": {"the inhibitor": "By r²SCAN+rVV10, on Ru(0001) the inhibitor thins or decomposes, and on HfO₂ it thins or decomposes. On Ru(0001) heat removes a better-held molecule of the layer in about 10^-3 s (C₄H₁₀N* → C₄H₉N + H*, +1.7 eV), which may only thin it, as it's crowded. What that leaves can differ from the calculated gap. On Ru(0001) H₂O removes a better-held molecule of the layer in very roughly 10^-1 s (C₄H₁₀N* + H₂O → BuNH₂ + OH*, +0.4 eV), which may only thin it, as it's crowded. What that leaves can differ from the calculated gap. On HfO₂ heat removes a better-held molecule of the layer in about 10^-7 s (C₄H₁₀N* + H* → BuNH₂, +1.1 eV). What that leaves can differ from the calculated gap. On HfO₂ H₂O removes a better-held molecule of the layer in very roughly 10^0 s (C₄H₁₀N* + H₂O → BuNH₂ + OH*, -0.1 eV). What that leaves can differ from the calculated gap.", "without the inhibitor": "By r²SCAN+rVV10, on Ru(0001) the precursor binds by 3.5 eV and stays, and is assumed to be taken up at every collision, which is an upper limit, as any barrier on its way in is left out. On HfO₂ the precursor is taken up by reacting (O–H* + HfCp(NMe₂)₃ → O–Hf(C₅H₅)(NMe₂)₂* + HNMe₂), at about 10^4 s⁻¹. Its calculated uptake is within tenfold on the two by all 3 methods. It's over 1 s⁻¹ on both by all 3 methods."}}, "run_times": {"about": "Measured hours of all the calculations that this pair draws on, most of which other records share. A card is a GPU.", "programs": ["dft", "dft", "PET-MAD-S 1.6.0", "simple-dftd3 1.7"], "r²SCAN+rVV10": {"core_hours": 2087.34, "card_hours": 0.13}, "rev-vdW-DF2": {"core_hours": 275.3}, "optB88-vdW": {"core_hours": 257.21}, "HSE06-D3(BJ)": {"core_hours": 121.12, "card_hours": 0.14}, "ωB97M-V": {"core_hours": 474.65, "card_hours": 0.34}, "searches, and other runs": {"core_hours": 779.47, "card_hours": 0.43}}}